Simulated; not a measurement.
{"formula": "InAs", "space_group": "F-43m", "property": "relaxed structure and ground state", "method": {"name": "rVV10", "program": "VASP 6.6.1", "in_general": "The crystal is relaxed with density functional theory in VASP, a plane-wave PAW code, using rVV10, a nonlocal van der Waals functional, with spin. DFT starts from a learned potential's guess (PET-MAD or PET-OMat) where that lies near the starting structure, and from the starting structure too where the guess goes far. A few collinear magnetic orders are tried wherever a moment survives, and the relaxation keeps the starting symmetry unless such an order lowers it. All this is at 0 K, for perfectly ordered crystals, without zero-point energy, spin–orbit coupling or a Hubbard U. VASP gives the energies, forces and stresses, and our own optimiser moves the atoms and the cell, with the stress corrected for the finite cutoff."}, "structure": {"cell": {"a": 6.217}, "sites": [["In", "4a", 0, 0, 0], ["As", "4c", 0.25, 0.25, 0.25]], "relaxed_in": "rVV10", "starting_structure": "a measured one from the Crystallography Open Database", "before_relaxation": {"space_group": "F-43m", "cell": {"a": 6.048}, "sites": [["In", "4a", 0, 0, 0], ["As", "4c", 0.25, 0.25, 0.25]]}}, "values": {"volume_Å3_per_atom": 30.04, "density_g_per_cm3": 5.24, "formation_energy_eV_per_atom": -0.201, "band_gap_eV": 0.0, "magnetic_order": "none"}, "measured": ["Measured at an unlisted temperature: a = 6.048 Å (Iandelli, Gazzetta Chimica Italiana 71, 58, 1941; COD 1537448). Cells that old were often given in kX units, and so may be 0.2% too short. The relaxed volume is 8.6% larger."], "notes_on_the_results": {"notes": ["Relaxed InAs: space group F-43m, 2 atoms in the primitive cell, 30.04 Å³ per atom, 5.24 g/cm³", "Neighbours: In has 4 As at 2.69 Å [InAs₄ tetrahedron]. As has 4 In at 2.69 Å.", "Formation energy: −0.201 eV per atom, from fcc In (space group Fm-3m, not its usual form) and grey As (space group R-3m).", "Magnetism: no moments survive from a start with parallel spins.", "Band gap (rVV10): none, or under 0.05 eV, as the valence and conduction bands touch or nearly do. The density of states at the Fermi level, averaged over about 0.1 eV, is under 0.02 per eV per atom."]}, "run_times": {"this_calculation": ["The learned potential PET-MAD, first guess at the structure, which DFT may not use (2 atoms): 10 s on 4 vCPUs (AMD EPYC).", "VASP, rVV10 single point (2 atoms, 5×5×5 k-mesh, spin-polarised, light settings): 14 s on 16 vCPUs (AMD EPYC).", "The learned potential PET-OMat, finite-difference Hessian to precondition DFT's relaxation, 2 runs (2 atoms): 9 s each on 4 vCPUs (AMD EPYC).", "VASP, rVV10 relaxation, 2 runs (2 atoms, 3 steps): 33 s (9×9×9 k-mesh) and 85 s (12×12×12 k-mesh) on 16 vCPUs (AMD EPYC).", "VASP, rVV10 single point with band energies (2 atoms, 9×9×9 k-mesh, bands at 302 k-points): 31 s on 16 vCPUs (AMD EPYC).", "Together these used 45 vCPU-minutes."]}}